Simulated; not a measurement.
{"formula": "Ca2V2O7", "space_group": "C2/m", "property": "Seebeck coefficient against doping and temperature", "of": {"carriers": "holes"}, "method": {"name": "Boltzmann equation at a constant relaxation time, on HSE06's bands with spin–orbit coupling, as our own script fitted them to its levels and r²SCAN's", "program": "The DFT code and BoltzTraP2 26.3.1", "known_error": "In our only tests with gaps over 1 eV in r²SCAN, on three oxides and TiCoSb, whose gaps reach 2.2 eV, it fell short of all 14 measured coefficients, typically by a third."}, "notes": ["BoltzTraP2 interpolated the bands from 158 k-points that symmetry leaves distinct, and misses further points near the edges by about 2 meV.", "Each mass is that of one parabolic band with as many holes and the same conductivity or Seebeck coefficient.", "The values without an axis are for grains of all orientations side by side. In so low a symmetry the axes are the conductivity's principal ones, which are found anew at each doping and temperature.", "While one sign of carrier conducts, the coefficient depends on how the relaxation time changes with energy, and not on its length. The second set of values has scattering in proportion to the density of states, which in doped crystals missed measurements by more, nearly always falling short, and sometimes had the wrong sign.", "Doping only moves the Fermi level in the static crystal's bands, which is crude at 10²¹ per cm³. Phonon drag and polarons are left out, and whether the crystal can be so doped or so heated isn't calculated.", "The remaining notes are on the crystal's structure and ground state.", "In our tests on thirteen oxides of pentavalent V, the gap in r²SCAN was from 13% narrower than the measured one to 30% wider, and more often wider."], "caution": "Some of these results are doubtful; see the notes after them.", "values": {"net_doping_per_cm3": [1e+18, 1e+19, 1e+20, 1e+21], "seebeck_coefficient_microvolt_per_K": {"300 K": [731, 533, 337, 157], "600 K": [818, 619, 421, 227], "900 K": [859, 661, 463, 266]}, "seebeck_coefficient_with_scattering_by_density_of_states_microvolt_per_K": {"300 K": [655, 457, 262, 90], "600 K": [754, 556, 358, 168], "900 K": [812, 614, 416, 221]}, "seebeck_coefficient_by_axis_microvolt_per_K": {"best conducting": {"300 K": [720, 522, 326, 153], "600 K": [813, 615, 417, 224], "900 K": [854, 656, 457, 260]}, "second": {"300 K": [755, 557, 359, 168], "600 K": [828, 629, 431, 235], "900 K": [868, 670, 472, 274]}, "third": {"300 K": [742, 543, 347, 159], "600 K": [819, 621, 423, 228], "900 K": [863, 664, 466, 270]}}, "conductivity_over_relaxation_time_1e18_per_ohm_m_s": {"300 K": [0.0062, 0.062, 0.61, 5.5], "600 K": [0.0043, 0.043, 0.42, 3.9], "900 K": [0.0031, 0.031, 0.31, 2.9]}, "conductivity_over_relaxation_time_by_axis_1e18_per_ohm_m_s": {"best conducting": {"300 K": [0.011, 0.11, 1.1, 9.4], "600 K": [0.0072, 0.072, 0.71, 6.6], "900 K": [0.0051, 0.051, 0.5, 4.8]}, "second": {"300 K": [0.0038, 0.038, 0.38, 3.7], "600 K": [0.003, 0.03, 0.3, 2.8], "900 K": [0.0023, 0.023, 0.22, 2.1]}, "third": {"300 K": [0.0037, 0.037, 0.37, 3.5], "600 K": [0.0026, 0.026, 0.26, 2.4], "900 K": [0.0019, 0.019, 0.19, 1.8]}}, "fermi_level_below_the_valence_band_top_eV": {"300 K": [-0.15, -0.09, -0.03, 0.04], "600 K": [-0.38, -0.26, -0.14, -0.01], "900 K": [-0.62, -0.45, -0.27, -0.08]}, "conductivity_mass_in_electron_masses": {"300 K": [4.6, 4.6, 4.6, 5.1], "600 K": [6.6, 6.6, 6.7, 7.2], "900 K": [9.2, 9.2, 9.2, 9.7]}, "seebeck_mass_in_electron_masses": {"300 K": [6.3, 6.3, 6.4, 6.5], "600 K": [6.2, 6.2, 6.2, 6.1], "900 K": [5.7, 5.7, 5.7, 5.5]}, "highest_power_factor_over_relaxation_time_1e10_W_per_m_K2_s": {"300 K": 14, "600 K": 20, "900 K": 21}, "doping_at_that_power_factor_per_cm3": {"300 K": 1e+21, "600 K": 1e+21, "900 K": 1e+21}, "seebeck_coefficient_at_that_power_factor_microvolt_per_K": {"300 K": 157, "600 K": 227, "900 K": 266}, "gap_of_these_bands_eV": 4.78}, "structure": {"cell": {"a": 7.221, "b": 9.262, "c": 4.951, "beta": 102.31}, "sites": [["Ca", "4g", 0, 0.3054, 0], ["V", "4i", 0.225, 0, 0.4105], ["O", "2c", 0, 0, 0.5], ["O", "4i", 0.3864, 0, 0.7123], ["O", "8j", 0.2408, 0.1503, 0.2227]], "relaxed_in": "r²SCAN", "starting_structure": "a calculated one from the Alexandria database"}, "ground_state": {"method": "r²SCAN", "program": "dft", "energy_above_hull_meV_per_atom": 0, "magnetic_order": "none"}, "notes_on_the_results": {"notes": ["The bands are r²SCAN's, corrected by a fit to HSE06's own levels at 56 k-points. Near the edges the fit misses a point that is left out of it by about 6 meV, on average.", "The bands have a gap of 4.78 eV, against a gap of 3.61 eV in r²SCAN with spin–orbit coupling.", "Within 0.3 eV of their top, the valence bands have maxima at Γ (one valley), at the zone-boundary point k = (0, 0, 0.5) (one valley, 0.03 eV lower), at a point near k = (0.11, 0, 0.33) (2 valleys, 0.13 eV lower), at the zone-boundary point k = (0, 1, 0.5) (one valley, 0.23 eV lower) and further off at other points. Here k is in the reciprocal axes of the conventional cell. Valleys with a barrier of under 15 meV between them count as one.", "The highest power factor is sought among the dopings of 10¹⁷ to 10²¹ per cm³ that give the coefficient the carriers' own sign, and leave the Fermi level within 0.5 eV of the gap. At 300, 600 and 900 K it is still rising at one of those limits."]}, "run_times": {"this_property": ["r²SCAN+SOC single point with band energies, 4 runs (11 atoms, 60 k-points): from 8 s (bands at 11 k-points) to 21 s (bands at 85 k-points) on 16 vCPUs (AMD EPYC), summing to 60 s.", "Gaussian-process model of a hybrid's correction to the bands, 3 runs: 2 s each on 4 vCPUs (AMD EPYC), summing to 6 s.", "HSE06+SOC single point with band energies, 2 runs (11 atoms, 24 k-points, light settings): 75 s (bands at 25 k-points) and 76 s (bands at 20 k-points) on 16 vCPUs (AMD EPYC).", "BoltzTraP2, band interpolation and Boltzmann transport (11 atoms, 12 bands, 158 irreducible k-points): 7 s on 4 vCPUs (AMD EPYC).", "BoltzTraP2, band interpolation and search for valleys (11 atoms, 12 bands, 158 irreducible k-points): 3 s on 4 vCPUs (AMD EPYC).", "Together these used 57 vCPU-minutes."]}}